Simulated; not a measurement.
{"formula": "Fe6Co2N", "space_group": "I4/mmm", "property": "plasma frequency and Fermi velocity", "method": {"name": "r²SCAN", "program": "The DFT code and BoltzTraP2 26.3.1", "known_error": "In our tests on 28 metals, its plasma frequencies missed the measured ones by 13% in the median and were mostly too high, most of all in the magnets Fe and FeSn, at 1.7 and 2.6 times the measured."}, "notes": ["BoltzTraP2 interpolated the bands from 196 irreducible k-points. The sums over the Fermi surface are at 300 K, without spin–orbit coupling. The plasma frequency is Drude's, unscreened. All electrons are taken to have one mean free path λ, which isn't calculated. Correlations that make electrons heavier are left out.", "These are the figures of the magnetic order that is given, and can change much with that order.", "The remaining notes are on the crystal's structure and ground state.", "r²SCAN can give a metal moments that are too large, or that the real one lacks, and can choose the wrong order."], "values": {"plasma_frequency_eV": 3.1, "rms_fermi_velocity_1e5_m_per_s": 3.1, "resistivity_times_mean_free_path_1e-16_ohm_m2": 17.3, "lowest_plasma_frequency_eV": 2.91, "highest_plasma_frequency_eV": 3.45, "resistivity_times_mean_free_path_along_best_axis_1e-16_ohm_m2": 13.2, "resistivity_times_mean_free_path_along_worst_axis_1e-16_ohm_m2": 20.5, "spin_polarisation_of_current_percent": 11}, "structure": {"cell": {"a": 5.746, "c": 6.107}, "sites": [["Fe", "4e", 0, 0, 0.2985], ["Fe", "8h", 0.2425, 0.2425, 0], ["Co", "4d", 0, 0.5, 0.25], ["N", "2a", 0, 0, 0]], "relaxed_in": "r²SCAN", "starting_structure": "a calculated one from the Open Quantum Materials Database"}, "ground_state": {"method": "r²SCAN", "program": "dft", "energy_above_hull_meV_per_atom": 67, "magnetic_order": "ferromagnetic"}, "notes_on_the_results": {"notes": ["The plasma frequency is 2.91 eV in the ab plane and 3.45 along c, with a root mean square of 3.10.", "The resistivity times λ is 20.5 × 10⁻¹⁶ Ω m² in the ab plane and 13.2 along c, with a harmonic mean of 17.3.", "The mean plasma frequency is 2.32 eV for the majority spin and 2.07 eV for the minority spin, which add in squares. In these sums the two spins have 0.23 and 0.20 states per eV and atom, with root-mean-square velocities of 3.17 and 3.01 × 10⁵ m/s. With one relaxation time, the current's spin polarisation is 11%, in favour of the majority spin."]}, "run_times": {"this_property": ["r²SCAN single point with band energies, 3 runs (9 atoms, 864 k-points, spin-polarised): from 9 s (bands at 75 k-points) to 33 s (bands at 320 k-points) on 16 vCPUs (AMD EPYC), summing to 61 s.", "BoltzTraP2, band interpolation and Boltzmann transport, 2 runs (9 atoms, 13 bands): 7 s (75 irreducible k-points) and 7 s (196 irreducible k-points) on 4 vCPUs (Intel Xeon).", "Together these used 17 vCPU-minutes."]}}